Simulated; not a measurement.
{"formula": "Sc2ZrNiIr2Al3", "space_group": "Amm2", "property": "orbital make-up of the electronic states", "method": {"name": "r²SCAN, with Löwdin's projections of the states", "program": "our DFT code", "known_error": "In our tests on 61 crystals, our DFT code and VASP agreed within 0.05 eV on a centre and 1 point on a share nine times in ten, but another choice of orbitals often changes a share by 10 to 60% of itself, and typically moves a centre by 0.1 eV, or by 0.3 for an early metal's d and 0.7 for a metal's p."}, "notes": ["Our DFT code projects the states on free atoms' orbitals, made orthogonal by Löwdin's method, and our own script averages over energy, so counts and shares are approximate.", "A shell's centre is the mean energy of the middle 80% of its filled states, over all its element's atoms, and its marks are the means around their 10% and 90% points. Its count includes its share of the bonds, so a formally empty shell has one too.", "Energies are from the Fermi level, and states are counted down to −12 eV, or −17 for Sc 3d, Zr 4d and Al 3p. A shell may have gaps between its marks, so its centre is a mean and needn't be a level. Weight in a distant band can pull a mark far out, and the centre too.", "Densities of states are of both spins, and are converged to about 5%, except beside narrow peaks and in dips. Those at the Fermi level are averaged over about 0.1 eV, so beside a steep edge they take in its tail.", "The rest of the states lies in shells that aren't named, such as most elements' outer s, or in no orbital, as between the atoms. Most metals' empty p shells aren't projected on, so their neighbours' counts and shares take in part of that weight.", "The d shell of Sc is wide enough to take in part of the neighbours' states, so its weight in the filled states and at the Fermi level can be too high.", "These states are calculated without spin–orbit coupling, which would split Ir 5d."], "structure": {"cell": {"a": 3.595, "b": 12.019, "c": 6.916}, "sites": [["Sc", "4d", 0, 0.203, 0], ["Zr", "2a", 0, 0, 0.3864], ["Ni", "2a", 0, 0, 0.7911], ["Ir", "4e", 0.5, 0.1662, 0.2957], ["Al", "2b", 0.5, 0, 0.036], ["Al", "4e", 0.5, 0.1228, 0.6745]], "relaxed_in": "r²SCAN", "starting_structure": "a calculated one from the Open Quantum Materials Database"}, "values": {"filled_shells": {"Sc 3d": {"electrons_per_atom": 1.8, "centre_eV": -2.45, "lower_mark_eV": -5.0, "upper_mark_eV": -0.3}, "Zr 4d": {"electrons_per_atom": 3.0, "centre_eV": -2.79, "lower_mark_eV": -5.2, "upper_mark_eV": -0.4}, "Ni 3d": {"electrons_per_atom": 8.9, "centre_eV": -2.25, "lower_mark_eV": -3.3, "upper_mark_eV": -1.3}, "Ir 5d": {"electrons_per_atom": 8.1, "centre_eV": -3.03, "lower_mark_eV": -4.3, "upper_mark_eV": -1.5}, "Al 3p": {"electrons_per_atom": 2.3, "centre_eV": -3.21, "lower_mark_eV": -6.4, "upper_mark_eV": -0.5}}, "states_at_the_fermi_level_per_eV_per_atom": 0.68, "mean_states_per_eV_per_atom_in_ranges_from_the_fermi_level": {"−1.5 to 0 eV": 0.53, "−0.3 to 0 eV": 0.61, "0 to 0.3 eV": 0.64, "0 to 1.5 eV": 0.47}, "shares_at_the_fermi_level_percent": {"Al 3p": 26, "Sc 3d": 24, "Zr 4d": 15, "Ir 5d": 15, "Ni 3d": 8, "the rest": 13}, "states_at_the_fermi_level_per_eV_per_atom_of_its_element": {"Sc 3d": 0.73, "Zr 4d": 0.92, "Ni 3d": 0.48, "Ir 5d": 0.44, "Al 3p": 0.52}}, "ground_state": {"method": "r²SCAN", "program": "our DFT code", "energy_above_hull_meV_per_atom": 60, "magnetic_order": "none"}, "notes_on_the_results": {"notes": ["Within 1.5 eV of the Fermi level the density of states, per eV and atom and averaged over about 0.1 eV, is highest (0.68) at −0.05 eV. It stays above half of that from −1.13 to +0.97 eV. Within 1.5 eV of the Fermi level it is lowest (0.33) at +1.00 eV."]}, "run_times": {"this_property": ["Our DFT code, r²SCAN single point with density of states (9 atoms, 360 k-points, 2,178-point k-mesh for the density of states): 40 s on 16 vCPUs (AMD EPYC)."]}}